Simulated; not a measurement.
{"formula": "Ba(BF4)2", "space_group": "C2/m", "property": "thermal expansion", "method": {"name": "the quasi-harmonic approximation to first order (Grüneisen's relation), by finite displacements in r²SCAN", "program": "The DFT code for the forces and stresses, with our own scripts for the phonons and their sums", "known_error": "In our test of r²SCAN on 31 insulators without moments, mostly simple and all bonded in three dimensions, the mean coefficient near 300 K was typically 9% from the measured one, and nine in ten were within 20%, while the seven whose axes were compared, all uniaxial, were typically 1 × 10⁻⁶/K off along an axis and 4 at worst, which a crystal that expands more may exceed."}, "notes": ["The phonons are frozen waves at 7 special wavevectors, in supercells of up to 44 atoms, with the crystal pulled and pushed by up to 0.8%.", "The modes and the stiffness are kept as at 0 K, so above 300 K a real crystal's coefficient usually rises further than these do.", "The listed modes are at the volume of 0 K, and their Grüneisen parameters are for pressure from all sides. A single mode's is less sure than a group's, above all at a low frequency.", "Left out are defects, melting and other changes of phase, and any anharmonicity beyond the modes' shift with strain.", "A mean coefficient is over the directions, and at one temperature unless a range is named. The bulk moduli are Reuss's bound. Those at 0 and 300 K are the static lattice's at those temperatures' volumes, so they have only the softening that comes from swelling. The modes are grouped by frequency, and their Grüneisen parameters are weighted by heat capacity. Those, the thermal pressures and any compliances are at the volume of 0 K with zero-point motion, and the mean coefficient is the thermal pressure over three times the modulus there.", "Wavevectors q are in the reciprocal axes of the conventional cell.", "The remaining notes are on the crystal's structure and ground state.", "The gap of a halide in r²SCAN is typically 25 to 35% too narrow, by our tests."], "caution": "Some of these results are doubtful; see the notes after them.", "structure": {"cell": {"a": 12.531, "b": 5.024, "c": 4.746, "beta": 111.95}, "sites": [["Ba", "2a", 0, 0, 0], ["B", "4i", 0.3481, 0, 0.2873], ["F", "4i", 0.2293, 0, 0.1421], ["F", "4i", 0.4004, 0, 0.0686], ["F", "8j", 0.1153, 0.2711, 0.5345]], "relaxed_in": "r²SCAN", "starting_structure": "a measured one from the Crystallography Open Database"}, "values": {"mean_linear_expansion_at_300_K_1e-6_per_K": 25, "expansion_by_axis_at_300_K_1e-6_per_K": {"a": 8.1, "b": 10.2, "c": 48}, "principal_expansions_at_300_K_1e-6_per_K": [7.9, 10.2, 57], "mean_linear_expansion_by_temperature_1e-6_per_K": {"100 K": 19.9, "200 K": 24, "300 K": 25, "400 K": 26, "500 K": null, "700 K": null, "1000 K": null, "1300 K": null}, "mean_linear_expansion_from_300_to_1000_K_1e-6_per_K": null, "fully_quasi_harmonic_expansion_at_300_K_1e-6_per_K": null, "mean_gruneisen_parameter_at_300_K": 1.24, "mean_frequency_by_third_of_the_modes_cm-1": {"lowest": 88, "middle": 322, "highest": 865}, "gruneisen_parameter_by_third_of_the_modes": {"lowest": 1.8, "middle": 1.0, "highest": 0.2}, "part_of_mean_expansion_by_third_of_the_modes_1e-6_per_K": {"lowest": 16.7, "middle": 7.7, "highest": 0.7}, "thermal_pressure_at_300_K_MPa_per_K": 2.8, "zero_point_swelling_percent_of_volume": 1.01, "volume_at_300_K_Å3_per_atom": 12.95, "density_at_300_K_g_per_cm3": 3.63, "static_bulk_modulus_GPa": 40, "bulk_modulus_at_0_K_GPa": 38, "bulk_modulus_at_300_K_GPa": 34, "heat_capacity_at_constant_pressure_at_300_K_J_per_K_mol_atoms": 18.0, "specific_heat_at_300_K_J_per_g_K": 0.636, "calculated_wavevectors": [{"at": "q = (1/2, 0, 0)", "percent_of_zone": 12.5, "modes_as_cm-1_and_gruneisen_parameter": [[25, 2.0], [29, 1.7], [54, 3.9], [64, -0.5], [69, 2.0], [78, 1.5], [87, 1.0], [91, -0.6], [107, 3.4], [112, 0.1], [123, 2.0], [137, 2.0], [143, 3.2], [151, 1.6], [185, 1.51], [346, 0.23], [353, 0.3], [357, 0.18], [366, 0.29], [512, 0.18], [518, 0.22], [520, 0.24], [524, 0.23], [530, 0.23], [531, 0.27], [778, 0.27], [782, 0.29], [990, 0.08], [993, 0.18], [1032, 0.13], [1054, 0.13], [1097, 0.27], [1211, 0.33]]}, {"at": "q = (0, 1/2, 0)", "percent_of_zone": 12.5, "modes_as_cm-1_and_gruneisen_parameter": [[40, -1.4], [55, 0.9], [80, 1.1], [80, 1.0], [85, 1.8], [103, 3.3], [104, 0.8], [109, 0.6], [114, 1.8], [129, 1.8], [129, 1.7], [135, 1.7], [141, 2.9], [142, 2.2], [168, 2.0], [343, 0.23], [351, 0.15], [355, 0.22], [372, 0.34], [506, 0.12], [513, 0.18], [516, 0.23], [529, 0.21], [534, 0.28], [534, 0.3], [775, 0.25], [777, 0.26], [983, 0.09], [984, 0.16], [1039, 0.18], [1078, 0.21], [1104, 0.26], [1175, 0.24]]}, {"at": "q = (1/2, 0, 1/4)", "percent_of_zone": 12.5, "modes_as_cm-1_and_gruneisen_parameter": [[36, 4.4], [59, 1.6], [64, 0.6], [65, 1.2], [69, 2.2], [88, 0.9], [90, 1.2], [103, 1.9], [107, 3.1], [118, 0.9], [125, 1.8], [129, 1.6], [139, 1.9], [141, 2.7], [164, 1.5], [349, 0.3], [354, 0.08], [355, 0.32], [366, 0.31], [511, 0.16], [516, 0.21], [523, 0.25], [524, 0.23], [529, 0.21], [531, 0.29], [778, 0.27], [781, 0.28], [994, 0.2], [1030, 0.19], [1030, 0.12], [1056, 0.13], [1088, 0.27], [1178, 0.25]]}, {"at": "q = (1/2, 0, −1/4)", "percent_of_zone": 12.5, "modes_as_cm-1_and_gruneisen_parameter": [[24, 8.2], [45, 1.6], [55, 3.8], [63, 2.7], [69, 1.3], [87, -0.1], [87, -1.2], [112, 2.9], [112, 1.7], [120, 1.4], [125, 1.9], [132, 3.2], [139, 1.9], [147, 1.4], [161, 1.7], [342, 0.18], [350, 0.29], [360, 0.2], [370, 0.33], [511, 0.17], [516, 0.21], [518, 0.21], [523, 0.24], [530, 0.23], [532, 0.27], [779, 0.27], [781, 0.27], [991, 0.21], [1034, 0.13], [1052, 0.12], [1061, 0.22], [1109, 0.22], [1123, 0.27]]}, {"at": "q = (0, 1/2, 1/4)", "percent_of_zone": 25.0, "modes_as_cm-1_and_gruneisen_parameter": [[50, 0.2], [68, 1.0], [75, 1.4], [81, 2.4], [96, 1.9], [100, 1.9], [103, 0.4], [107, 2.5], [114, 2.0], [125, 2.3], [129, 1.9], [137, 1.7], [139, 1.8], [146, 2.5], [158, 1.9], [341, 0.19], [351, 0.07], [356, 0.32], [371, 0.33], [507, 0.12], [511, 0.15], [517, 0.23], [528, 0.21], [533, 0.3], [537, 0.29], [775, 0.25], [777, 0.26], [988, 0.18], [1012, 0.15], [1053, 0.19], [1066, 0.19], [1106, 0.25], [1141, 0.2]]}, {"at": "q = (1/2, 0, −1/2)", "percent_of_zone": 12.5, "modes_as_cm-1_and_gruneisen_parameter": [[28, 8.5], [62, 2.2], [68, 1.7], [71, 0.8], [78, 0.1], [90, 1.5], [93, 1.2], [103, 3.5], [113, 2.2], [122, 1.1], [125, 2.6], [127, 1.7], [135, 1.7], [137, 2.2], [157, 1.6], [344, 0.17], [352, 0.3], [358, 0.16], [369, 0.34], [511, 0.15], [514, 0.2], [519, 0.21], [524, 0.24], [530, 0.22], [532, 0.29], [779, 0.26], [780, 0.28], [1000, 0.24], [1031, 0.13], [1053, 0.13], [1072, 0.23], [1078, 0.25], [1139, 0.2]]}, {"at": "q = (0, 1/2, 1/2)", "percent_of_zone": 12.5, "modes_as_cm-1_and_gruneisen_parameter": [[50, 2.6], [71, -0.6], [76, 1.9], [84, 1.4], [88, 2.0], [99, 2.4], [105, 3.3], [112, 1.1], [113, 2.3], [123, 2.1], [132, 1.9], [135, 2.5], [143, 2.3], [143, 1.5], [153, 1.7], [339, 0.14], [348, 0.08], [359, 0.32], [369, 0.32], [507, 0.1], [508, 0.17], [516, 0.21], [527, 0.2], [533, 0.3], [539, 0.3], [776, 0.25], [777, 0.26], [999, 0.22], [1033, 0.17], [1066, 0.17], [1080, 0.25], [1083, 0.18], [1105, 0.2]]}]}, "measured": ["Measured: volume 12.61 Å³/atom (200 K, diffraction)."], "ground_state": {"method": "r²SCAN", "program": "dft", "energy_above_hull_meV_per_atom": 0, "magnetic_order": "none"}, "notes_on_the_results": {"notes": ["As a check, a set that samples the zone more coarsely (4 special wavevectors, in supercells of up to 22 atoms) gives a mean coefficient of 24.8 × 10⁻⁶/K and a mean Grüneisen parameter of 1.22, both at 300 K. In one direction the two sets' coefficients differ by up to 4.2 × 10⁻⁶/K. Both sets were chosen from the lattice alone, since none of the learned potentials could guide the choice.", "By 500 K its length in one direction has changed by over 1.7%, beyond which this first-order theory isn't trusted. At face value, and if the crystal stays solid, its mean coefficients in 10⁻⁶/K are 26.3 at 500 K, 26.8 at 700 K, 27.1 at 1000 K, 27.2 at 1300 K and an average of 26.5 from 300 to 1000 K, none of which is counted as a result.", "The full quasi-harmonic approximation, which lets the crystal soften as it swells, gives 41.7 × 10⁻⁶/K, which differs by over 15%, and so isn't counted as a result. In our test on alkali halides it was 30 to 60% above measurement in PBEsol, and 10 to 25% in r²SCAN, while the first-order value was within 10% in both. Here the full approximation takes each frequency as a straight line in the strain. In our test on seven cubic crystals, a fifth to a third of its rise over the first-order value came from that simplification.", "In the coarser set of wavevectors, the Grüneisen parameters of the groups of modes differ by up to 0.05, and their mean frequencies by up to 1%.", "Modes with a negative Grüneisen parameter cancel 2% of what the rest adds to the mean coefficient. In the coarser set that share is 5%.", "In so low a symmetry the expansion's principal directions needn't be the cell's axes. That of the lowest coefficient lies at 3° to a, 90° to b and 65° to c, and that of the highest at 87° to a, 90° to b and 25° to c. At the rate that holds at 300 K, β changes by −1.26° for each 1000 K.", "In DFT the crystal has no imaginary mode at the wavevectors that were calculated for these numbers, at the volume that it has at rest. But in the learned potentials PET-OMAD, PET-MAD and PET-OMat, which relax the structure in place of DFT, the crystal has modes that are very soft or change very steeply with strain in PET-OMAD and PET-MAD, and has an imaginary mode of 26i cm⁻¹ at rest or under a slight strain in PET-OMat. None of the distortions that DFT tried, which a separate search in learned potentials chose and which were frozen in with nothing relaxed, lowers its energy by as much as 0.3 meV per atom. If it has a very soft mode after all, so few wavevectors miss what that adds.", "A separate calculation of its harmonic spectrum, by frozen waves, found no imaginary mode at its own wavevectors."]}, "run_times": {"this_property": ["The learned potential PET-OMAD, relaxation, and quasi-harmonic phonons in supercells (11-atom unit cell): 2.0 min on 4 vCPUs (AMD EPYC).", "The learned potential PET-MAD, relaxation, and quasi-harmonic phonons in supercells (11-atom unit cell): 2.7 min on 4 vCPUs (AMD EPYC).", "The learned potential PET-OMat, relaxation, and quasi-harmonic phonons in supercells (11-atom unit cell): 1.9 min on 4 vCPUs (AMD EPYC).", "The learned potential PET-MAD, search for soft phonons and shears in small supercells, with nothing relaxed (11-atom unit cell, 6 irreducible q-points): 29 s on 4 vCPUs (AMD EPYC).", "The learned potential PET-OMat, search for soft phonons and shears in small supercells, with nothing relaxed (11-atom unit cell, 6 irreducible q-points): 26 s on 4 vCPUs (AMD EPYC).", "r²SCAN single point, 608 runs: from 5 s (22 atoms, 144 k-points) to 60 s (44 atoms, 24 k-points) on 16 vCPUs, summing to 2.9 h.", "r²SCAN single point, 514 runs: from 6 s (11 atoms, 160 k-points) to 33 s (22 atoms, 48 k-points) on 4 vCPUs, summing to 2.9 h.", "Together these used 58 vCPU-hours."]}}